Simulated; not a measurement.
{"formula": "BaSb2P", "space_group": "C2/m", "property": "band gap under pressure", "method": {"name": "r²SCAN+rVV10, from cells of slightly less and more volume with the shape and atoms relaxed, at 0 K", "program": "dft", "known_error": "In our tests of r²SCAN on nine mostly stiff crystals without moments, the gap's dE/d ln V was on average 1.0 eV from the measured one and its dE/dP 7 meV per GPa, though a soft crystal's error per GPa can be many times that."}, "notes": ["The slopes leave out spin–orbit coupling, which can change them."], "caution": "The crystal's structure or ground state is in some doubt; see the notes after the results.", "structure": {"cell": {"a": 12.287, "b": 8.554, "c": 5.314, "beta": 113.68}, "sites": [["Ba", "4i", 0.1741, 0, 0.3378], ["Sb", "8j", 0.1016, 0.26, 0.7532], ["P", "4i", 0.4063, 0, 0.972]], "relaxed_in": "r²SCAN+rVV10", "starting_structure": "a calculated one from the Open Quantum Materials Database"}, "values": {"gap_slope_with_pressure_meV_per_GPa": null, "gap_slope_with_log_volume_eV": null, "least_direct_gap_slope_with_log_volume_eV": null, "hydrostatic_bulk_modulus_GPa": 36.5}, "ground_state": {"method": "r²SCAN+rVV10", "program": "dft", "energy_above_hull_meV_per_atom": 100, "band_gap_eV": 0.05, "band_gap_with_spin_orbit_eV": 0.05, "magnetic_order": "none"}, "notes_on_the_results": {"notes": ["With 1% less and more volume (steps of 0.01 in ln V), and the shape and atoms relaxed, the pressure changes by +0.37 and −0.36 GPa, which is a bulk modulus of 36.5 GPa. Each 1% of volume changes a by 0.40%, b by 0.30% and c by 0.29%, and the angles too.", "The r²SCAN+rVV10 gap falls under 0.05 eV, which counts as none, when squeezed, so no slope is given. From the squeezed cell to the stretched one, the conduction bands begin 0.028, 0.053 and 0.077 eV above the top of the valence bands.", "The remaining notes are on the crystal's structure and ground state.", "In r²SCAN+rVV10, a gap as narrow as this crystal's is often half the real one, or less."]}, "run_times": {"this_property": ["r²SCAN+rVV10 relaxation in a fixed cell, 7 runs (8 atoms, 360 k-points): from 21 s (4 steps) to 49 s (5 steps) on 16 vCPUs (Intel Xeon), summing to 3.8 min.", "r²SCAN+rVV10 single point with band energies, 3 runs (8 atoms): from 15 s (96 k-points, bands at 175 k-points) to 33 s (192 k-points, bands at 261 k-points) on 16 vCPUs (Intel Xeon), summing to 73 s.", "Together these used 80 vCPU-minutes."]}}